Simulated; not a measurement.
{"formula": "NaAgSe", "space_group": "Pnma", "property": "spin–orbit splittings at the band edges", "method": {"name": "r²SCAN with spin–orbit coupling", "program": "dft", "known_error": "In our tests on 11 semiconductors with no atom heavier than tellurium, r²SCAN's split-off energies were typically 5% under the measured ones (in Carrier and Wei, arXiv:cond-mat/0403409), while its gaps are usually too narrow, and its spin splittings have had only one test against measurement (Sakano et al., arXiv:1205.3005)."}, "notes": ["The bands, and so the gap, were made self-consistent with spin–orbit coupling, with no atom moved.", "The crystal has an inversion, which with time reversal keeps every level twofold, so no band's spins are split.", "The remaining notes are on the crystal's structure and ground state.", "r²SCAN puts Cu's and Ag's filled d levels too high, so such a compound's gap is typically 0.6 to 1.1 eV too narrow, and can close."], "values": {"r²SCAN_gap_without_the_coupling_eV": 0.41, "r²SCAN_gap_with_the_coupling_eV": 0.37, "valence_top_at": "Γ", "conduction_bottom_at": "Γ", "valence_spin_splitting_meV": 0, "valence_spin_splitting_coefficient_α_eV_Å": 0, "conduction_spin_splitting_meV": 0, "conduction_spin_splitting_coefficient_α_eV_Å": 0}, "structure": {"cell": {"a": 7.326, "b": 4.272, "c": 8.177}, "sites": [["Na", "4c", 0.0356, 0.25, 0.175], ["Ag", "4c", 0.1273, 0.25, 0.5559], ["Se", "4c", 0.2526, 0.25, 0.8722]], "relaxed_in": "r²SCAN", "starting_structure": "a calculated one from the Open Quantum Materials Database"}, "ground_state": {"method": "r²SCAN", "program": "dft", "energy_above_hull_meV_per_atom": 0, "magnetic_order": "none"}, "notes_on_the_results": {"notes": ["Without the coupling, neither edge is a threefold level that lies clear of the other bands, so no split-off energy is given."]}, "run_times": {"this_property": ["r²SCAN+SOC single point with band energies (12 atoms, 60 k-points, with a search for the band edges over many further k-points): 24 s on 16 vCPUs (Intel Xeon)."]}}